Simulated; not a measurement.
{"material": "A free film of tetragonal (P4₂/nmc) ZrO2 with (001) faces, 6 layers of cations thick, at its crystal's own lattice, with 4 × (H2O taken up) on each face of the cell", "series": ["A free film of tetragonal (P4₂/nmc) ZrO2 with (001) faces, 6 layers of cations thick, at its crystal's own lattice, with both faces ended alike. What changes is the ending.", "A free film of a compound in the phase tetragonal (P4₂/nmc) with (001) faces, 6 layers of cations thick, at its crystal's own lattice, with 4 × (H2O taken up) on each face of the cell. What changes is the compound.", "A free film of ZrO2 with faces that come from the fluorite cube's {100}, 6 layers of cations thick, at its crystal's own lattice, with 4 × (H2O taken up) on each face of the cell. What changes is the phase and its face.", "A free film of tetragonal (P4₂/nmc) ZrO2 with (001) faces, 6 layers of cations thick, at its crystal's own lattice, with n × (H2O taken up) on each face of the cell. What changes is the number n."], "method": "Plane-wave PAW DFT in VASP 6.6.1, with static nuclei and a 600 eV cutoff, on a neutral periodic film of Zr12O32H16 with 14 Å of vacuum and a dipole correction. It was cut from the crystal's r²SCAN+rVV10 structure (indexed on a cell of 3.595, 3.595 and 5.204 Å at 90.0°, 90.0° and 90.0°), with a face of 5.084 × 5.084 Å at 90.0°. Energies are on a 2×2 k-mesh that is shifted off Γ. Levels are on a 2×2 one with Γ, which can miss a band's edge, and so are HSE06's energies, as differences from r²SCAN+rVV10's. One-shot HSE06 is HSE06's energy and levels on r²SCAN+rVV10's orbitals, without self-consistency. There is no vibrational energy, substrate or electrode. The learned potential PET-MAD, with an electrostatic term of ours, relaxed 723 arrangements of a face on 1 cut of the crystal, with the inside held, and then 66 whole films. It also relaxed 2 starts made from the forms that like films take at another thickness or strain, in a smaller cell or in a like compound. With steps from PET-MAD, r²SCAN+rVV10 relaxed 4 structures, and this is the lowest that keeps the phase. The others ended -0.62, -0.63 and -0.76 eV from it. One that only DFT keeps may have little or no barrier against leaving its phase. No larger cell was searched, and no other phase unless this film or a like one fell into it. Every atom was free, with no symmetry. The other functionals' values are single points on that structure and on its crystal's. By our own marks, a film keeps its phase if at most a twentieth of its middle layers' bonds break, as few are new, and as vectors they lie within 0.3 Å of the crystal's on average, and keep 40% of the differences between their lengths. A bond that moves by over 1.2 Å counts as broken.", "known_errors": ["r²SCAN+rVV10's adsorption energies of water, with no vibrations, against 10 heats measured on oxides' powders: 39% off on average (our mark is 25%), and 10 are too large in size; the changes between them are 59% off (mark 50%), and 26 of 33 go the right way. This missed our marks.", "r²SCAN+rVV10's adsorption energies of water and ammonia, with no vibrations, against 6 from thermal desorption off single faces of TiO2 and MgO: 24% off on average (our mark is 25%), and 5 are too large in size; the changes between them are 40% off (mark 50%), and 6 of 6 go the right way. This met our marks.", "r²SCAN+rVV10's surface energies with water, against 7 measured on powders: 62% off on average (our mark is 25%), and 0 are too large in size; the changes between them are 92% off (mark 50%), and 13 of 17 go the right way. This missed our marks.", "The crystals' ionisation energies in HSE06, one-shot or self-consistent, against 9 from photoemission on oxides and GaN: 7% off on average (our mark is 10%), and 3 are too large in size; the changes between them are 71% off (mark 50%), and 24 of 27 go the right way. This missed our marks.", "A search with twice the effort, from another seed, found a lower form, by over 0.02 J/m², in 3 of 34 films with an ending or moved ions that keep their phase. The largest gain was 0.09 J/m², or 8% of their mean surface energy.", "The records give the forms so found, but a film with no such start may have missed as much.", "With hydrogen on the faces, the levels depend on which of several nearly tied arrangements is lowest. In 33 of our first 94 watered films with several forms, those within 0.1 eV of each other differed by over 0.5 eV in the vacuum's step, and by up to 1.9 eV, or 30% of an ionisation energy.", "In PBEsol, Quantum ESPRESSO's energies for each area differ from VASP's by 1.1% on average, in 82 of our bare films.", "On average over the 319 of our bare ZrO2 films that had both, one-shot HSE06 differs from self-consistent HSE06 by 0.2% in the energy for each area, +0.05 eV (+0.6%) in the ionisation energy and +0.12 eV (+2.4%) in the gap."], "doubts": ["Some of these results are doubtful; see the notes after them."], "thickness_at_the_crystal's_density_nm": 1.56, "r²SCAN+rVV10_phase": "Of the 48 bonds that its middle has as cut, it has broken 0, and it has made 0 new. As vectors they lie 0.02 Å from the crystal's, and have 98% of the differences between their lengths. The coordination there is 6.7. So it keeps its phase. It is only metastable, as another film that was found lies 0.76 eV a cell (63 meV per cation) lower in r²SCAN+rVV10, at the same lattice. Of the 48 bonds that that one's middle has as cut, it has broken 6, and it has made 0 new. As vectors they lie 0.51 Å from the crystal's, and have 123% of the differences between their lengths. The coordination there is 6.7. So it has left its phase, as it was cut. Of the compound's crystals that we calculated, each turned and strained to fit, the nearest to its middle is polar orthorhombic (Pca2₁), with the atoms a root-mean-square 0.02 Å off, and the next is non-polar orthorhombic (Pbcn), at 0.35 Å.", "energies": {"about": "The film's energy over that of its crystal and the gases, for the area of its two faces, so it's their mean. The cell takes up 8 H2O, as free molecules at 0 K.", "surface_energy_J_per_m2": {"r²SCAN+rVV10": -0.915, "r²SCAN": -0.795, "PBEsol": -0.997, "LDA": -1.766, "one-shot HSE06": -0.475, "HSE06": -0.492}, "the_compound's_usual_phase": "monoclinic (P2₁/c)", "the_film's_energy_over_that_phase's_crystal_and_the_gases_meV_per_cation": {"r²SCAN+rVV10": -185.0, "r²SCAN": -134.0, "PBEsol": -189.5, "LDA": -420.0, "one-shot HSE06": -31.2, "HSE06": -36.9}, "its_own_crystal's_part_of_that_meV_per_cation": {"r²SCAN+rVV10": 60.9, "r²SCAN": 79.8, "PBEsol": 78.7, "LDA": 54.7, "one-shot HSE06": 96.6, "HSE06": 95.3}, "coverage": "15.48 × (H2O taken up) per nm²", "energy_of_the_change_from_the_bare_film_eV": {"for": "each (H2O taken up)", "r²SCAN+rVV10": -1.034, "r²SCAN": -0.879, "PBEsol": -0.948, "LDA": -1.383, "one-shot HSE06": -0.704, "HSE06": -0.712, "methods_agree_on_the_sign": "yes"}}, "r²SCAN+rVV10_stress": {"about": "The film's stress beyond its crystal's, as the mean of its two faces. It's positive where a face would shrink, and x is along the cell's first axis.", "surface_stress_N_per_m": {"xx": -0.99, "yy": -0.98, "xy": -1.29}}, "levels_eV": {"the_top's_vacuum_over_the_bottom's": {"r²SCAN+rVV10": 0.02, "r²SCAN": 0.02, "PBEsol": 0.02, "LDA": 0.02, "HSE06": 0.02}, "about_the_edges": "Against the vacuum beside each face. The film's own edges are its last filled and first empty levels, wherever in the film they lie. The crystal's edges are those of the bulk, placed by the mean potential at the middle layers' cations, so they leave out surface states and confinement.", "the_film's_own_edges": {"r²SCAN+rVV10": {"top": {"ionisation_energy": 7.43, "electron_affinity": 2.87}, "bottom": {"ionisation_energy": 7.41, "electron_affinity": 2.85}, "gap": 4.56}, "one-shot HSE06": {"top": {"ionisation_energy": 8.19, "electron_affinity": 2.36}, "bottom": {"ionisation_energy": 8.17, "electron_affinity": 2.35}, "gap": 5.83}, "HSE06": {"top": {"ionisation_energy": 8.19, "electron_affinity": 2.48}, "bottom": {"ionisation_energy": 8.17, "electron_affinity": 2.46}, "gap": 5.71}}, "the_crystal's_edges": {"r²SCAN+rVV10": {"top": {"ionisation_energy": 7.53, "electron_affinity": 2.96}, "bottom": {"ionisation_energy": 7.52, "electron_affinity": 2.94}, "gap": 4.58}, "one-shot HSE06": {"top": {"ionisation_energy": 8.26, "electron_affinity": 2.45}, "bottom": {"ionisation_energy": 8.24, "electron_affinity": 2.44}, "gap": 5.8}, "HSE06": {"top": {"ionisation_energy": 8.27, "electron_affinity": 2.56}, "bottom": {"ionisation_energy": 8.25, "electron_affinity": 2.54}, "gap": 5.71}}, "change_in_the_crystal's_ionisation_energy_from_the_bare_film_as_the_faces'_mean": {"r²SCAN+rVV10": -0.59, "one-shot HSE06": -0.59, "HSE06": -0.6, "methods_agree_on_the_sign": "yes"}}, "r²SCAN+rVV10_structure": {"about": "Coordinations are Hoppe's effective ones, with their weighted bond lengths. An anion's charge is Bader's, with its hydrogens'. A face's anions are those down to 1.2 Å under its outer layer of cations.", "space_group_within_0.05_A": "P1", "its_cut_leaves_two_like_faces": true, "the_crystal": {"coordination": 6.7, "bond_A": 2.156, "bader_charge_e": 2.69, "anions": ["8 O on 4 cations at 2.23 Å, -1.34 e"]}, "layers_of_cations_from_the_top": {"coordination": [6.6, 6.7, 6.7, 6.7, 6.7, 6.6], "bond_A": [2.163, 2.158, 2.159, 2.159, 2.158, 2.163], "bader_charge_e": [2.68, 2.69, 2.69, 2.69, 2.69, 2.68]}, "spacings_between_them_A": [2.595, 2.6, 2.6, 2.6, 2.595], "their_changes_from_the_crystal's_percent": [-0.3, -0.1, -0.1, -0.1, -0.3], "each_face's_anions_and_any_foreign_ones_inside": {"top": ["1 O on 2 cations at 2.03 Å, -1.27 e", "2 O on 4 cations at 2.23 Å, -1.34 e", "2 OH on 2 cations at 2.26 Å, -0.70 e", "2 OH2 on 0 cations, -0.00 e", "1 OH2 on 2 cations at 2.46 Å, -0.02 e"], "bottom": ["1 O on 2 cations at 2.03 Å, -1.27 e", "2 O on 4 cations at 2.23 Å, -1.34 e", "2 OH on 2 cations at 2.26 Å, -0.70 e", "2 OH2 on 0 cations, -0.00 e", "1 OH2 on 2 cations at 2.46 Å, -0.02 e"]}, "cell_A": [[5.084, 0.0, 0.0], [0.0, 5.084, 0.0], [0.0, 0.0, 35.0]], "fractional_positions": {"H": "0.4658 0.9269 0.7993; 0.5249 0.4385 0.7944; 0.3480 0.7772 0.7652; 0.6422 0.2433 0.7635; 0.2709 0.2931 0.7543; 0.7558 0.7342 0.7504; 0.0373 0.4728 0.7331; 0.4643 0.9648 0.7141; 0.4658 0.4628 0.2859; 0.9739 0.0354 0.2670; 0.2349 0.7541 0.2496; 0.7943 0.2689 0.2457; 0.7445 0.6398 0.2364; 0.2784 0.3476 0.2347; 0.9400 0.5229 0.2056; 0.4288 0.4654 0.2007", "O": "0.4251 0.7495 0.7905; 0.5312 0.2529 0.7864; 0.1817 0.3319 0.7297; 0.8286 0.6777 0.7261; 0.3241 0.8253 0.7139; 0.6851 0.1852 0.7129; 0.2454 0.2397 0.6569; 0.7449 0.7492 0.6549; 0.2451 0.7366 0.6414; 0.7454 0.2511 0.6411; 0.2467 0.2450 0.5819; 0.7444 0.7462 0.5814; 0.2452 0.7457 0.5671; 0.7464 0.2459 0.5668; 0.2454 0.2453 0.5075; 0.7459 0.7437 0.5073; 0.2455 0.7450 0.4928; 0.7460 0.2437 0.4924; 0.7460 0.7456 0.4331; 0.2462 0.2439 0.4330; 0.2462 0.7430 0.4186; 0.7456 0.2461 0.4181; 0.7519 0.7441 0.3589; 0.2374 0.2439 0.3586; 0.2500 0.7437 0.3451; 0.7406 0.2439 0.3431; 0.6861 0.6835 0.2870; 0.3262 0.3226 0.2861; 0.1787 0.8270 0.2739; 0.8330 0.1799 0.2703; 0.7544 0.5283 0.2136; 0.2511 0.4261 0.2095", "Zr": "0.9826 0.9964 0.6863; 0.5075 0.4890 0.6849; 0.4917 0.9920 0.6120; 0.9966 0.4966 0.6109; 0.4957 0.4948 0.5372; 0.9942 0.9953 0.5371; 0.4956 0.9931 0.4629; 0.9957 0.4955 0.4628; 0.9968 0.9958 0.3891; 0.4925 0.4909 0.3880; 0.9899 0.5061 0.3151; 0.4974 0.9810 0.3137"}}, "notes_on_the_results": {"doubts": ["Any faces with which it leaves its phase are passed over, so its faces needn't be those that it has at other thicknesses.", "The bare film that its change counts from is only metastable, 0.03 J/m² over one that has left the phase, in r²SCAN+rVV10.", "No barrier towards the lower film was calculated, so this one may only rest on a shoulder on the way there.", "Some of its molecules are on no cation, and can turn at little cost, so its levels and the vacuum's step are those of just one of many nearly tied arrangements."]}, "run_times": ["a crystal's r²SCAN+rVV10 relaxation in VASP, with steps from PET-MAD, 10 runs (12 to 24 atoms): 274 to 1,537 s each on 16 vCPUs (AMD EPYC, Intel Xeon).", "a search of the faces with the learned potential PET-MAD, 5 runs (36 to 60 atoms): 118 to 663 s each on 16 vCPUs (AMD EPYC, Intel Xeon).", "a film's r²SCAN+rVV10 relaxation in VASP, with steps from PET-MAD, 6 runs (36 to 60 atoms): 473 to 2,106 s each on 16 vCPUs (AMD EPYC, Intel Xeon).", "relaxations with the learned potential PET-MAD, 4 runs (36 to 60 atoms): 35 to 75 s each on 8 vCPUs (AMD EPYC, Intel Xeon).", "a film's single points in VASP, in r²SCAN+rVV10, r²SCAN, PBEsol and the LDA, with Bader's charges by critic2, 2 runs (36 to 60 atoms): 641 to 1,090 s each on 16 vCPUs (AMD EPYC).", "a film's one-shot HSE06 single point in VASP, after one in r²SCAN+rVV10, 2 runs (36 to 60 atoms): 607 to 610 s each on 16 vCPUs (AMD EPYC, Intel Xeon).", "a film's HSE06 single point in VASP, after one in r²SCAN+rVV10, 2 runs (36 to 60 atoms): 2,101 to 3,811 s each on 32 vCPUs (AMD EPYC).", "a crystal's single points in VASP, in r²SCAN+rVV10, r²SCAN, PBEsol and the LDA, with Bader's charges by critic2 (12 atoms): 151 s on 8 vCPUs (AMD EPYC).", "a crystal's one-shot HSE06 single point in VASP, after one in r²SCAN+rVV10, 3 runs (12 atoms): 97 to 197 s each on 8 vCPUs (AMD EPYC).", "a crystal's HSE06 single point in VASP, after one in r²SCAN+rVV10 (12 atoms): 714 s on 16 vCPUs (AMD EPYC).", "a crystal's single points in VASP, in r²SCAN+rVV10, r²SCAN, PBEsol and the LDA, with Bader's charges by critic2, 2 runs (12 atoms): 155 to 179 s each on 16 vCPUs (AMD EPYC).", "a crystal's HSE06 single point in VASP, after one in r²SCAN+rVV10, 2 runs (12 atoms): 952 to 1,148 s each on 32 vCPUs (AMD EPYC).", "a molecule's r²SCAN+rVV10 relaxation in VASP, and its single points in the other functionals (3 atoms): 457 s on 16 vCPUs (AMD EPYC).", "a crystal's r²SCAN+rVV10 relaxation in VASP, with steps from PET-MAD, 2 runs (12 atoms): 330 to 446 s each on 8 vCPUs (Intel Xeon)."]}